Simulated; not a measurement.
{"series": "Ir adatoms on Ir(111), with a quarter monolayer of an adsorbate", "what_changes": "the adsorbate", "about": "These values are gathered from the members' own records, and the series may have further members that aren't given here. A pair of members is compared in the methods that have both. The methods disagree on it if two put it in opposite orders, each by more than any stated margin, and it's otherwise too close to tell if one is within that margin. Signs are counted likewise. A percentage is null where the mean size is within the margin. Agreement between methods doesn't show that they're right.", "quantities": [{"quantity": "barrier for hopping, in the easiest direction, in eV"}, {"quantity": "adsorption energy, in eV", "methods_and_checks": ["Plane-wave PAW in the DFT code. Sites and paths were searched on a learned potential that was corrected to each member's first method, and were converged in every semilocal one, while any hybrid's values are single points. An adsorption energy is from the clean slab and the free atom, and is negative where the atom binds. Against 26 measured adsorption energies of metal atoms, nearly all on metals, r²SCAN+rVV10's median error is 26% (0.53 eV; always guessing the measured median gives 15%), and it binds too strongly in 21. That misses our mark of 10%."], "members": [{"member": "none", "PBEsol": -6.134}, {"member": "C", "note": "Its own record lists a doubt. In r²SCAN+rVV10, PBEsol and RPBE its slab has a lower, reconstructed top layer, from which any adsorption energy counts.", "PBEsol": -7.374}, {"member": "N", "note": "Its own record lists a doubt. In r²SCAN+rVV10 and PBEsol its slab has a lower, reconstructed top layer, from which any adsorption energy counts.", "PBEsol": -6.331}, {"member": "O", "note": "Its own record lists a doubt, and the adatom is only metastable on the surface. A rearranged structure has an adsorption energy of -6.30 eV in r²SCAN+rVV10.", "PBEsol": -6.625}, {"member": "S", "note": "Its own record lists a doubt, and the adatom is only metastable on the surface. In r²SCAN+rVV10, PBEsol and RPBE its slab has a lower, reconstructed top layer, from which any adsorption energy counts.", "PBEsol": -6.162}, {"member": "Cl", "note": "Its own record lists a doubt, and the adatom is only metastable on the surface. A rearranged structure has an adsorption energy of -7.12 eV in PBEsol.", "PBEsol": -6.946}, {"member": "I", "note": "Its own record lists a doubt, and the adatom is only metastable on the surface. In PBEsol its slab has a lower, reconstructed top layer, from which any adsorption energy counts.", "PBEsol": -6.651}], "agreement": {"margin": 0.02, "all methods": {"on_each_member's_sign": {"agree": 7, "disagree": 0}, "on_each_pair's_order": {"agree": 17, "disagree": 4}}}}]}